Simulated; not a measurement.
{"formula": "CdF2", "space_group": "Fm-3m", "property": "the optical frequencies, with the atoms that move in each", "method": {"name": "lattice dynamics at Γ, starting from the crystal as relaxed in BEEF-vdW", "program": "VASP 6.6.1", "run_in": "BEEF-vdW", "as_run": ["VASP calculated the vibrations at Γ from displacements in BEEF-vdW, for the relaxed crystal."], "in_general": "The harmonic frequencies at the zone centre of the primitive cell are calculated in the ground state's own method and magnetic order, for a metal or an insulator. They leave out the longitudinal shift, anharmonicity and the rest of the zone, so they can't show that a crystal is stable. Against 15 or more crystals' measurements, r²SCAN's and HSE06's highest frequency was typically 2 or 3% off, more if soft. Our DFT code gives the force constants, or VASP the forces on displaced atoms, from which our own scripts take them. The scripts impose the crystal's symmetry and the acoustic sum rule, and find the modes."}, "notes": ["VASP calculated the vibrations at Γ from displacements in BEEF-vdW, for the relaxed crystal."], "structure": {"cell": {"a": 5.518}, "sites": [["Cd", "4a", 0, 0, 0], ["F", "8c", 0.25, 0.25, 0.25]], "relaxed_in": "BEEF-vdW", "starting_structure": "a measured one from the Crystallography Open Database"}, "values": {"lowest_optical_vibration_at_Γ_in_cm⁻¹": 188, "highest_vibration_at_Γ_without_the_longitudinal_shift_in_cm⁻¹": 283}, "notes_on_the_results": {"notes": ["Optical vibrations at Γ in cm⁻¹, each with the element that has the largest share of its kinetic energy: 188 (×3, 75% F), 283 (×3, 100% F). In a polar crystal these are the transverse frequencies.", "Each element's frequency in cm⁻¹, if one of its atoms moved in every primitive cell, all in step, with the other atoms held, as a root mean square over sites and directions: Cd 95 and F 231. That leaves out the forces between an atom and its own copies, the nearest 3.9 Å away, so an atom that moved alone could be far faster. The root mean square of all the frequencies at Γ, with the three acoustic ones as zero, is 196 cm⁻¹."]}, "run_times": {"this_calculation": ["VASP, BEEF-vdW forces in one displaced cell for Γ phonons, 2 runs (3 atoms, 6×6×6 k-mesh): 21 s each on 16 vCPUs."]}}